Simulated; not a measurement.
{"formula": "In4Te3", "space_group": "Pnnm", "property": "pair of antisites", "of": {"defect": "In and Te on each other's sites", "charge": 0}, "method": {"name": "r²SCAN+rVV10 supercell, relaxed in a fixed cell", "program": "dft", "known_error": "It wasn't checked against measurement; in our tests larger cells changed it by up to 0.52 eV, and may change it by more where the two atoms aren't neighbours or leave their sites."}, "notes": ["Only the neutral defect was calculated, though in a crystal with a gap a charged one may cost less.", "An element's sites are numbered in the order in which the structure lists them.", "The values leave out spin–orbit coupling."], "caution": "The crystal's structure or ground state is in some doubt; see the notes after the results.", "structure": {"cell": {"a": 12.838, "b": 15.713, "c": 4.454}, "sites": [["In", "4g", 0.0257, 0.1852, 0], ["In", "4g", 0.1063, 0.4292, 0], ["In", "4g", 0.1456, 0.0375, 0], ["In", "4g", 0.1554, 0.7145, 0], ["Te", "4g", 0.3525, 0.4241, 0], ["Te", "4g", 0.3598, 0.0961, 0], ["Te", "4g", 0.3628, 0.7758, 0]], "relaxed_in": "r²SCAN+rVV10", "starting_structure": "a measured one from the Crystallography Open Database"}, "values": {"energy_to_exchange_two_nearby_atoms_eV": null}, "ground_state": {"method": "r²SCAN+rVV10", "program": "dft", "energy_above_hull_meV_per_atom": 0, "magnetic_order": "none"}, "notes_on_the_results": {"notes": ["Its energy isn't settled. Of the 58 atoms over 5.1 Å away, it moves 2 by more than the 0.5 Å that is allowed. The largest such move is In's 0.60 Å, so the supercell may be too small for it, or the crystal unstable. In a supercell of 84 atoms that repeats every 12.8 Å, the calculation gave 1.74 eV for the exchange of In2–Te2 (3.47 Å). A lone swap's energy in this crystal may be very different, so nothing here counts as a value. A learned potential (PET-OMat) gave DFT its first guess. In2–Te1 (3.16 Å) doesn't count, since on relaxing one of the two atoms goes back to its own site.", "The remaining notes are on the crystal's structure and ground state.", "The ground state's band edges weren't searched for again with spin–orbit coupling, so its gap with that may be too wide.", "In r²SCAN+rVV10, a gap as narrow as this crystal's is often half the real one, or less."]}, "run_times": {"this_property": ["The learned potential PET-OMat, relaxations of a supercell with an antisite pair, 2 runs (84 atoms): 1.9 min (6 defect positions) and 2.6 min (15 defect positions) on 16 vCPUs (AMD EPYC).", "r²SCAN+rVV10 relaxation in a fixed cell, 26 runs (84 atoms, 4 k-points): from 96 s (7 steps) to 5.7 min (22 steps) on 16 vCPUs, summing to 70 min.", "r²SCAN+rVV10 single point, 55 runs: from 20 s (28 atoms, 81 k-points) to 4.0 min (84 atoms, 3×3×3 k-mesh) on 16 vCPUs, summing to 93 min.", "Together these used 45 vCPU-hours.", "Its runs, timed or not, include those on the perfect crystal."]}}